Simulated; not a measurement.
{"formula": "RhTiRuSe4", "space_group": "Cm", "property": "a calculation that gave no result", "of": {"calculation": "magnetocrystalline anisotropy", "settings": {"functional": "r2SCAN", "self-consistent": false}}, "method": {"name": "magnetocrystalline anisotropy, for the crystal as relaxed in r²SCAN", "program": "dft"}, "caution": "The crystal's structure or ground state is in some doubt; see the notes after the results.", "structure": {"cell": {"a": 12.771, "b": 3.643, "c": 6.2, "beta": 116.24}, "sites": [["Rh", "2a", 0, 0, 0], ["Ti", "2a", 0.4778, 0, 0.3819], ["Ru", "2a", 0.7207, 0, 0.6901], ["Se", "2a", 0.0993, 0, 0.7175], ["Se", "2a", 0.3708, 0, 0.6807], ["Se", "2a", 0.6302, 0, 0.2445], ["Se", "2a", 0.8431, 0, 0.1349]], "relaxed_in": "r²SCAN", "starting_structure": "a calculated one from the Open Quantum Materials Database"}, "ground_state": {"method": "r²SCAN", "program": "dft", "energy_above_hull_meV_per_atom": 61, "magnetic_order": "ferromagnetic", "kind_of_order_is_decided_in_this_method": false}, "notes_on_the_results": {"notes": ["The anisotropy is not settled, since the spins' response to spin–orbit coupling could not be solved.", "The remaining notes are on the crystal's structure and ground state.", "The magnetic order is undecided, since the lowest states are too close to rank with confidence. DFT often gives a metal weak moments that the real one lacks, so this one's may not be real."]}, "run_times": {"this_calculation": ["r²SCAN single point with force-theorem magnetic anisotropy (7 atoms, 360 k-points, spin-polarised): 1.9 min on 16 vCPUs (AMD EPYC).", "pymatgen, Ewald sums of magnetic dipoles: 1 s on 4 vCPUs (Intel Xeon).", "r²SCAN single point with force-theorem magnetic anisotropy, stopped by an error (7 atoms, 360 k-points, 2,880-point k-mesh for the non-self-consistent bands, spin-polarised): 4.8 min on 16 vCPUs (AMD EPYC).", "Together these used 1.8 vCPU-hours."]}}